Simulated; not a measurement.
{"formula": "HfRu3Ga2", "space_group": "P-3m1", "property": "relaxed structure and formation energy", "method": {"name": "r²SCAN", "program": "dft", "known_error": "On alloys and other crystals with few anions or none in our tests, it missed measured formation enthalpies by 0.05 eV per atom and volumes by 1.5% on average. Its competing phases and elements may have used one too. Put on one zero, their energies agreed within 0.13 meV per atom in nine of ten, but about one magnetic run in fifty ended in another state."}, "notes": ["A learned potential took the relaxation's first steps, and DFT finished it. No distortion of lower symmetry was looked for, except any that an order of spins or orbitals brings, so the crystal may be unstable against one.", "The values with spin–orbit coupling rest on a further run, with no atom moved. All the others leave it out.", "The hull is built from a list of measured and predicted phases of these elements, in the same method. Most of those were relaxed by a learned potential and then loosely by DFT, which in a few left the potential's cell as it was.", "In our tests the cohesive energies of 22 transition metals missed by 0.4 eV per atom on average, and a compound carries its elements' errors in proportion.", "The states at the Fermi level are averaged over about 0.1 eV.", "A label such as Ru1 counts that element's sites, in the structure's order.", "The formation energy is relative to hcp Hf, hcp Ru and α-Ga.", "Our list of phases has no other structure of this formula, so none was compared."], "values": {"formation_energy_eV_per_atom": -0.582, "energy_above_hull_meV_per_atom": 0, "cohesive_energy_eV_per_atom": 5.74, "band_gap_eV": 0.0, "states_at_fermi_level_per_eV_per_atom": 0.59, "unenhanced_sommerfeld_coefficient_mJ_per_K2_per_mol_of_atoms": 1.38, "density_g_per_cm3": 11.8, "volume_Å3_per_atom": 14.57, "magnetic_order": "none", "formation_energy_with_spin_orbit_eV_per_atom": -0.585, "band_gap_with_spin_orbit_eV": 0.0, "states_at_fermi_level_with_spin_orbit_per_eV_per_atom": 0.59, "dimensions_of_bonding": 3, "is_polar": false, "nearest_neighbours_Å": {"Ru–Ga": 2.6, "Hf–Ru": 2.63}, "neighbours": {"Hf": "8 Ru (2 at 2.63 and 6 at 2.72 Å) and 6 Ga at 3.03 Å", "Ru1": "2 Hf at 2.63 Å, 6 Ga at 2.70 Å and 6 Ru at 3.01 Å", "Ru2": "5 Ga (1 at 2.60, 3 at 2.62 and 1 at 2.67 Å), 3 Hf at 2.72 Å and 6 Ru (3 at 3.01 and 3 at 3.22 Å)", "Ga": "8 Ru at 2.60 to 2.70 Å and 3 Hf at 3.03 Å"}, "shortest_distances_of_other_pairs_Å": {"Ga–Ga": 3.18}, "lowest_mixture_of_other_formulas": [{"formula": "HfRu6Ga5", "space_group": "Cmmm", "share_of_atoms": 0.5, "formation_energy_eV_per_atom": -0.462, "structure_is_from": "Alexandria"}, {"formula": "Ru2HfGa", "space_group": "Fm-3m", "share_of_atoms": 0.5, "formation_energy_eV_per_atom": -0.642, "structure_is_from": "the Materials Project"}], "energy_above_that_mixture_meV_per_atom": -30}, "structure": {"cell": {"a": 4.377, "c": 5.269}, "sites": [["Hf", "1a", 0, 0, 0], ["Ru", "1b", 0, 0, 0.5], ["Ru", "2d", "1/3", "2/3", 0.1894], ["Ga", "2d", "1/3", "2/3", 0.6825]], "relaxed_in": "r²SCAN", "before_relaxation": {"source": "a calculated one from the Alexandria database", "space_group": "P-3m1", "cell": {"a": 4.409, "c": 5.321}, "sites": [["Hf", "1a", 0, 0, 0], ["Ru", "1b", 0, 0, 0.5], ["Ru", "2d", "1/3", "2/3", 0.189], ["Ga", "2d", "1/3", "2/3", 0.6832]]}}, "notes_on_the_results": {"notes": ["The relaxed crystal is itself among the listed phases, one from Alexandria.", "No lower state came from starting with parallel or opposed spins."]}, "run_times": {"relaxation_and_ground_state": ["The learned potential PET-MAD, first guess at the structure, which DFT may not use (6 atoms): 16 s on 4 vCPUs (AMD EPYC).", "r²SCAN single point, 9 runs: from 8 s (6 atoms, 135 k-points, spin-polarised) to 21 s (12 atoms, 243 k-points, spin-polarised, light settings) on 4 vCPUs (AMD EPYC), summing to 1.7 min.", "r²SCAN single point, 2 runs (12 atoms, spin-polarised, light settings): 15 s (256 k-points) and 15 s (224 k-points) on 16 vCPUs (AMD EPYC).", "r²SCAN relaxation (6 atoms, 525 k-points, 6 steps): 16 s on 4 vCPUs (AMD EPYC).", "r²SCAN single point with band energies (6 atoms, 486 k-points, bands at 250 k-points): 22 s on 4 vCPUs (AMD EPYC).", "r²SCAN single point with density of states (6 atoms, 288 k-points, 2,304-point k-mesh for the density of states): 18 s on 4 vCPUs (AMD EPYC).", "r²SCAN+SOC single point with density of states (6 atoms, 288 k-points, 2,304-point k-mesh for the density of states): 16 s on 16 vCPUs (AMD EPYC).", "Together these used 24 vCPU-minutes."]}}